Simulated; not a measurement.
{"formula": "Sr8In2Sn", "space_group": "C2/m", "property": "electric field gradients and quadrupole couplings", "method": {"name": "r²SCAN", "program": "dft", "known_error": "In our tests on 74 crystals, none a known magnet or with a U, 83 quadrupole couplings lay typically 10% from the measured ones, but small ones can be far off, and in four salts with nearly degenerate d orbitals Fe's Mössbauer splittings were mostly 1.6 to 3 times too large."}, "notes": ["The gradients are for atoms at rest. Vzz is the tensor's principal value of largest size. A coupling is the size of eQVzz/h, for the isotope's tabulated quadrupole moment Q (Stone, IAEA, INDC(NDS)-0833, 2021). A site's number counts its element's sites in the structure's order.", "Spin–orbit coupling is left out, which can move the gradients at and beside In and Sn. In our tests it moved some heavy elements' by next to nothing, and Bi's in Bi₂Se₃ by over half.", "The gradients are those of the magnetic state, whose order, uneven filling of the orbitals or slight distortion can give a site a gradient or an asymmetry that the structure's symmetry forbids. Where it makes a site's atoms differ, the largest is given. An NQR line leaves out the hyperfine field of that order, which would split it."], "caution": "Some of these results are doubtful; see the notes after them.", "values": {"sites": {"Sr1": {"Vzz_1e21_V_per_m2": 4.33, "asymmetry": 0.62, "isotope": "87Sr", "quadrupole_coupling_size_MHz": 31.9, "highest_NQR_line_MHz": 5.15}, "Sr2": {"Vzz_1e21_V_per_m2": -1.41, "asymmetry": 0.43, "isotope": "87Sr", "quadrupole_coupling_size_MHz": 10.4, "highest_NQR_line_MHz": 1.71}, "Sr3": {"Vzz_1e21_V_per_m2": 2.4, "asymmetry": 0.73, "isotope": "87Sr", "quadrupole_coupling_size_MHz": 17.7, "highest_NQR_line_MHz": 2.82}, "Sr4": {"Vzz_1e21_V_per_m2": 3.74, "asymmetry": 0.6, "isotope": "87Sr", "quadrupole_coupling_size_MHz": 27.6, "highest_NQR_line_MHz": 4.46}, "In": {"Vzz_1e21_V_per_m2": -8.13, "asymmetry": 0.67, "Vzz_axis": "along b", "isotope": "115In", "quadrupole_coupling_size_MHz": 152, "highest_NQR_line_MHz": 24.4}, "Sn": {"Vzz_1e21_V_per_m2": 6.52, "asymmetry": 0.79}}}, "structure": {"cell": {"a": 20.481, "b": 5.784, "c": 8.1, "beta": 109.66}, "sites": [["Sr", "4i", 0.0967, 0, 0.4424], ["Sr", "4i", 0.1657, 0, 0.9581], ["Sr", "4i", 0.2948, 0, 0.6936], ["Sr", "4i", 0.4727, 0, 0.2122], ["In", "4i", 0.3201, 0, 0.3027], ["Sn", "2a", 0, 0, 0]], "relaxed_in": "r²SCAN", "starting_structure": "a calculated one from the Alexandria database"}, "ground_state": {"method": "r²SCAN", "program": "dft", "energy_above_hull_meV_per_atom": 28, "magnetic_order": "ferromagnetic"}, "notes_on_the_results": {"notes": ["By Löwdin's projections, In's p orbital along the axis of Vzz holds 0.99 electrons, and the two across it 0.89 each on average. These counts move charge from anions to cations, so they compare only between sites with like neighbours, and to about 0.03 electron. In our tests an imbalance of under 0.2 electron followed the gradient poorly.", "At Sr1, Sr2, Sr3, Sr4 and Sn, a coarser mesh of k-points may change the gradient by up to a quarter, or by 0.04 × 10²¹ V/m² where it is small.", "The remaining notes are on the crystal's structure and ground state.", "DFT often gives a metal weak moments that the real one lacks, so this one's may not be real."]}, "run_times": {"this_property": ["r²SCAN single point with electric field gradients, 2 runs (11 atoms, spin-polarised): 68 s (200 k-points) and 2.1 min (450 k-points) on 16 vCPUs (AMD EPYC).", "r²SCAN single point (11 atoms, 200 k-points, spin-polarised): 76 s on 16 vCPUs (AMD EPYC).", "Together these used 72 vCPU-minutes."]}}